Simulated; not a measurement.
{"formula": "La3ScIn2", "space_group": "Cmmm", "property": "magnetic ground state among collinear orders", "method": {"name": "r²SCAN", "program": "dft", "known_error": "On metals with no moment on V to Ni or in an f shell in our tests, it told rightly whether a magnet has a net moment or is an antiferromagnet in 4 of 7, gave moments to 7 of 18 that have no magnetic order, and made weak magnets' moments several times too large. Its competing phases and elements may have used any of our builds. Put on one zero, their energies agreed within 0.13 meV per atom in nine of ten, but about one magnetic run in fifty ended in another state."}, "notes": ["The moments are spins alone, and a site's is that within a sphere whose radius is about 0.4 of its atom's shortest bond."], "caution": "Some of these results are doubtful; see the notes after them.", "values": {"magnetic_order": "antiferromagnetic", "kind_of_order_is_decided_in_this_method": true, "net_moment_μB_per_formula_unit": 0.0, "site_moments_μB": {"Sc": [0.3, -0.3]}, "list_of_orders": [{"order": "the ground state's order (spins opposed in all of the Sc–Sc pairs at 4.58 Å, none at 5.04 Å and none at 8.38 Å)", "energy_meV_per_magnetic_atom": -5.5}, {"order": "spins opposed in none of the Sc–Sc pairs at 4.58 Å, all at 5.04 Å and half at 8.38 Å", "energy_meV_per_magnetic_atom": -3.9}, {"order": "spins opposed in all of the Sc–Sc pairs at 4.58 Å, none at 5.04 Å and all at 8.38 Å", "energy_meV_per_magnetic_atom": -1.1}, {"order": "parallel spins", "energy_meV_per_magnetic_atom": 0}]}, "structure": {"cell": {"a": 5.04, "b": 15.984, "c": 4.58}, "sites": [["La", "2a", 0, 0, 0], ["La", "4i", 0, 0.3199, 0], ["Sc", "2c", 0.5, 0, 0.5], ["In", "4j", 0, 0.1462, 0.5]], "relaxed_in": "r²SCAN", "starting_structure": "a calculated one from the Alexandria database"}, "ground_state": {"method": "r²SCAN", "program": "dft", "energy_above_hull_meV_per_atom": 71}, "notes_on_the_results": {"notes": ["By their coarse meshes of k-points, the list's energies can be several meV off.", "Spins are opposed in all of the Sc–Sc pairs at 4.58 Å and in none at 5.04 Å. The spins form alternating (001) layers, 4.6 Å apart. DFT often gives a metal weak moments that the real one lacks, so this one's may not be real.", "This is the lowest state found from seven collinear starts. The list's distances and energies, per Sc, are from rougher runs with fewer k-points, on the structure relaxed from parallel spins. With the full k-points, and relaxed only where that promised a gain, this state lies 5.0 meV per Sc below parallel spins. Relaxing this order promised next to no gain, so its structure is the one to which the parallel start relaxed. The list leaves out the state without moments, which lies at +2.2."]}}